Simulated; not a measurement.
{"formula": "La3ZrAs4", "space_group": "Cmmm", "property": "electric field gradients and quadrupole couplings", "method": {"name": "r²SCAN+rVV10", "program": "dft", "known_error": "In our tests on 74 crystals, 83 quadrupole couplings of various elements lay typically 10% from the measured ones, and within 25% four times in five, though small ones can be far off."}, "notes": ["The gradients are for atoms at rest. Vzz is the tensor's principal value of largest size. A coupling is the size of eQVzz/h, for the isotope's tabulated quadrupole moment Q (Stone, IAEA, INDC(NDS)-0833, 2021). A site's number counts its element's sites in the structure's order."], "caution": "Some of these results are doubtful; see the notes after them.", "structure": {"cell": {"a": 8.481, "b": 11.923, "c": 4.211}, "sites": [["La", "2a", 0, 0, 0], ["La", "4f", 0.25, 0.25, 0.5], ["Zr", "2b", 0.5, 0, 0], ["As", "4h", 0.2716, 0, 0.5], ["As", "4i", 0, 0.2626, 0]], "relaxed_in": "r²SCAN+rVV10", "starting_structure": "a calculated one from the Alexandria database"}, "values": {"sites": {"La1": {"Vzz_1e21_V_per_m2": -0.62, "asymmetry": 0.5, "isotope": "139La", "quadrupole_coupling_size_MHz": 3.08, "highest_NQR_line_MHz": 0.643}, "La2": {"Vzz_1e21_V_per_m2": 1.09, "asymmetry": 0.63, "isotope": "139La", "quadrupole_coupling_size_MHz": 5.45, "highest_NQR_line_MHz": 1.12}, "Zr": {"Vzz_1e21_V_per_m2": -2.01, "asymmetry": 0.51, "isotope": "91Zr", "quadrupole_coupling_size_MHz": 8.56, "highest_NQR_line_MHz": 2.45}, "As1": {"Vzz_1e21_V_per_m2": -4.5, "asymmetry": 0.13, "Vzz_axis": "along b (towards a neighbouring La)", "isotope": "75As", "quadrupole_coupling_size_MHz": 33.8, "highest_NQR_line_MHz": 17.0}, "As2": {"Vzz_1e21_V_per_m2": 4.3, "asymmetry": 0.0, "Vzz_axis": "along b (along its bonds to La and Zr)", "isotope": "75As", "quadrupole_coupling_size_MHz": 32.4, "highest_NQR_line_MHz": 16.2}}}, "ground_state": {"method": "r²SCAN+rVV10", "program": "dft", "energy_above_hull_meV_per_atom": 53, "magnetic_order": "none"}, "notes_on_the_results": {"notes": ["By Löwdin's projections, As1's p orbital along the axis of Vzz holds 1.31 electrons, and the two across it 1.31 each on average; As2's p orbital along the axis of Vzz holds 1.31 electrons, and the two across it 1.31 each on average. These counts move charge from anions to cations, so they compare only between sites with like neighbours, and to about 0.03 electron. In our tests an imbalance of under 0.2 electron followed the gradient poorly.", "At La1, La2 and Zr, a coarser mesh of k-points may change the gradient by up to a quarter, or by 0.04 × 10²¹ V/m² where it is small."]}, "run_times": {"this_property": ["r²SCAN+rVV10 single point with electric field gradients, 2 runs (8 atoms): 16 s (936 k-points) and 26 s (1,920 k-points) on 16 vCPUs (AMD EPYC).", "r²SCAN+rVV10 single point (8 atoms, 432 k-points): 12 s on 16 vCPUs (AMD EPYC).", "Together these used 14 vCPU-minutes."]}}